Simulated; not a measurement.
{"formula": "Ni3S4", "space_group": "Fd-3m", "property": "relaxed structure and ground state", "method": {"name": "r²SCAN-L", "program": "VASP 6.6.1", "in_general": "The crystal is relaxed with density functional theory in VASP, a plane-wave PAW code, using r²SCAN-L, a meta-GGA functional that takes the density's Laplacian in place of the orbitals' kinetic energy, with spin. DFT starts from a learned potential's guess (PET-MAD or PET-OMat) where that lies near the starting structure, and from the starting structure too where the guess goes far. A few collinear magnetic orders are tried wherever a moment survives, and the relaxation keeps the starting symmetry unless such an order lowers it. All this is at 0 K, for perfectly ordered crystals, without zero-point energy, spin–orbit coupling, a Hubbard U or long-range dispersion forces. VASP gives the energies, forces and stresses, and our own optimiser moves the atoms and the cell, with the stress corrected for the finite cutoff. With moments it converges badly in VASP at these settings. In our tests on 16 small magnets a tenth of its runs failed, and only four crystals had a result after four or more hours on 16 CPUs. Four elements that it doesn't take here converged in it to energies that seem too low by over 0.1 eV per atom, and a compound could do the same.", "caveats": ["In our tests this functional took one or more elements, which it isn't run on, to energies that seem too low by over 0.1 eV per atom. A compound could do the same."]}, "structure": {"origin_choice": 2, "cell": {"a": 9.45}, "sites": [["Ni", "8a", 0.125, 0.125, 0.125], ["Ni", "16d", 0.5, 0.5, 0.5], ["S", "32e", 0.2583, 0.2583, 0.2583]], "relaxed_in": "r²SCAN-L", "starting_structure": "a measured one from the Crystallography Open Database", "before_relaxation": {"space_group": "Fd-3m", "origin_choice": 2, "cell": {"a": 9.457}, "sites": [["Ni", "8a", 0.125, 0.125, 0.125], ["Ni", "16d", 0.5, 0.5, 0.5], ["S", "32e", 0.26, 0.26, 0.26]]}}, "values": {"volume_Å3_per_atom": 15.07, "density_g_per_cm3": 4.79, "formation_energy_eV_per_atom": -0.467, "band_gap_eV": 0.0, "magnetic_order": "none"}, "measured": ["Measured at an unlisted temperature: a = 9.457 Å (Arkiv for Mineralogi och Geologi 24, 1, 1947; COD 9009863). Cells that old were often given in kX units, and so may be 0.2% too short. The relaxed volume is 0.2% smaller. In the measured cell, the relaxed fractional coordinates put every atom within 0.03 Å of its measured place."], "notes_on_the_results": {"notes": ["Relaxed Ni₃S₄: space group Fd-3m, 14 atoms in the primitive cell, 15.07 Å³ per atom, 4.79 g/cm³", "Neighbours: Ni1 has 4 S at 2.18 Å [NiS₄ tetrahedron]. Ni2 has 6 S at 2.29 Å [NiS₆ octahedron, angles 86 to 94°]. S has 4 Ni (1 at 2.18 and 3 at 2.29 Å). The shortest Ni–Ni distance is 3.34 Å.", "Formation energy: −0.467 eV per atom, from ferromagnetic fcc Ni (space group Fm-3m) and orthorhombic S₈ (space group Fddd).", "Magnetism: no moments.", "This is the lowest state found from five collinear starts. On the structure relaxed from parallel spins, rougher runs with fewer k-points give the states these energies in meV per Ni, by the share of Ni1–Ni2 pairs that are opposed: all at 3.92 Å (0.2 μB on Ni), −2.9; no moments, 0. With each relaxed and with the full k-points, none of them keeps its moments.", "Band gap (r²SCAN-L): none, so it is a metal. The density of states at the Fermi level, averaged over about 0.1 eV, is 0.61 per eV per atom."]}, "run_times": {"this_calculation": ["VASP, r²SCAN-L single point, 10 runs (14 atoms): from 2.5 min (128 k-points, light settings) to 18 min (5×5×5 k-mesh, spin-polarised, light settings) on 4 vCPUs, summing to 86 min.", "VASP, r²SCAN-L single point, 13 runs (spin-polarised): from 4.1 min (14 atoms, 5×5×5 k-mesh, light settings) to 21 min (28 atoms, 64 k-points, light settings) on 16 vCPUs, summing to 1.9 h.", "The learned potential PET-OMat, finite-difference Hessian to precondition DFT's relaxation (14 atoms): 12 s on 4 vCPUs (AMD EPYC).", "VASP, r²SCAN-L relaxation (14 atoms, 5×5×5 k-mesh, 4 steps): 5.7 min on 16 vCPUs (AMD EPYC).", "VASP, r²SCAN-L single point with band energies (14 atoms, 6×6×6 k-mesh, bands at 29 k-points): 3.6 min on 16 vCPUs (Intel Xeon).", "Together these used 39 vCPU-hours."]}}